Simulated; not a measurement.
{"formula": "RbCr(SO4)2", "space_group": "P-3", "property": "phonon spectrum", "method": {"name": "harmonic phonons by finite displacements in r²SCAN+U", "program": "The DFT code for the forces and phonopy 4.13 for the interpolation, with our own scripts for the force constants and sums", "known_error": "In our tests of r²SCAN on magnetic insulators, mostly with a U, the highest optical frequency at Γ, without any longitudinal shift, was typically 1% from the measured one and at worst 35% (17 crystals), and the entropy, which lacks the spins' part, up to 22% too low (4)."}, "notes": ["The force constants are from frozen waves at 4 distinct wavevectors, on a superlattice that is at least 9 Å across.", "The LO–TO splitting is from Born charges and ε∞ found by perturbation theory with PBEsol+U, on the crystal as relaxed in PBEsol+U, with a U of 2.8 eV on Cr, so the longitudinal modes and the highest frequency are less sure than the rest.", "On a superlattice under 10 Å across the displacements may be off by 5% or more, since it has few of the long waves on which they rest.", "The sums over the modes are given whether or not the crystal survives to each temperature, and leave out anharmonicity, thermal expansion and the spins' part.", "An instability between the calculated wavevectors could be missed, as could a weak one to a uniform strain.", "The Debye temperature is that of a Debye spectrum with the same mean frequency, and can lie far from the usual one, which rests on the sound waves.", "The dispersion's lines are in the reciprocal axes of the conventional cell, and run from Γ up to the wave that doubles the primitive cell. A point with * is interpolated, which is least sure for the lowest branches, and can make a real mode imaginary. At ζ = 0 the longitudinal modes have their shift for that direction. On a superlattice under 10 Å across, a low mode with * can be off by half or more, as one was in our test of HfVGe.", "The remaining notes are on the crystal's structure and ground state.", "In our tests on oxides, the gap in r²SCAN with a U missed measured ones by 0.5 eV on average, and was about as often too wide as too narrow.", "r²SCAN+U can choose the wrong magnetic order, or give one to a crystal that really has none."], "caution": "The crystal's structure or ground state is in some doubt; see the notes after the results.", "values": {"has_imaginary_modes": false, "highest_frequency_cm-1": 1278, "optical_frequencies_at_gamma_cm-1": [76, 76, 77, 118, 118, 154, 154, 199, 211, 211, 245, 322, 322, 328, 439, 454, 454, 458, 458, 565, 576, 644, 644, 657, 657, 1022, 1030, 1030, 1036, 1057, 1057, 1195, 1277], "frequencies_at_zone_boundary_cm-1": {"A": [44, 44, 49, 60, 60, 85, 120, 120, 154, 154, 201, 209, 209, 249, 323, 323, 328, 454, 455, 455, 458, 458, 576, 578, 644, 644, 657, 657, 1030, 1030, 1033, 1036, 1057, 1057, 1276, 1278], "M": [46, 65, 84, 101, 124, 127, 140, 160, 163, 170, 213, 219, 225, 239, 305, 308, 308, 412, 439, 455, 456, 469, 563, 569, 644, 658, 669, 674, 1020, 1023, 1046, 1062, 1062, 1189, 1214, 1216], "L": [56, 68, 90, 91, 121, 127, 140, 156, 165, 172, 214, 219, 225, 237, 304, 309, 310, 411, 438, 452, 457, 473, 563, 568, 643, 656, 669, 675, 1020, 1023, 1046, 1062, 1063, 1183, 1210, 1224]}, "dispersion_cm-1": {"(ζ, 0, 0)": {"ζ = 0": [0, 0, 0, 76, 77, 80, 118, 118, 154, 157, 199, 211, 211, 245, 322, 327, 370, 439, 454, 458, 458, 467, 565, 576, 644, 644, 657, 665, 1022, 1030, 1036, 1057, 1057, 1167, 1195, 1277], "ζ = 1/4*": [54, 56, 63, 80, 95, 122, 127, 141, 158, 163, 189, 209, 220, 253, 290, 324, 374, 402, 448, 458, 459, 467, 560, 574, 641, 654, 667, 671, 1016, 1025, 1041, 1058, 1069, 1179, 1199, 1253], "ζ = 1/2": [46, 65, 84, 101, 124, 127, 140, 160, 163, 170, 213, 219, 225, 239, 305, 308, 308, 412, 439, 455, 456, 469, 563, 569, 644, 658, 669, 674, 1020, 1023, 1046, 1062, 1062, 1189, 1214, 1216]}, "(ζ, ζ, 0)": {"ζ = 0": [0, 0, 0, 76, 77, 80, 118, 118, 154, 157, 199, 211, 211, 245, 322, 327, 370, 439, 454, 458, 458, 467, 565, 576, 644, 644, 657, 665, 1022, 1030, 1036, 1057, 1057, 1167, 1195, 1277], "ζ = 1/3*": [43, 82, 82, 101, 138, 138, 158, 158, 176, 187, 198, 198, 239, 239, 241, 313, 377, 377, 444, 451, 451, 463, 566, 566, 644, 665, 669, 669, 1018, 1018, 1051, 1072, 1072, 1186, 1209, 1209], "ζ = 1/2": [46, 65, 84, 101, 124, 127, 140, 160, 163, 170, 213, 219, 225, 239, 305, 308, 308, 412, 439, 455, 456, 469, 563, 569, 644, 658, 669, 674, 1020, 1023, 1046, 1062, 1062, 1189, 1214, 1216]}, "(0, 0, ζ)": {"ζ = 0": [0, 0, 0, 76, 76, 102, 118, 118, 154, 154, 199, 211, 211, 248, 322, 322, 327, 453, 454, 454, 458, 458, 576, 576, 644, 644, 657, 657, 1030, 1030, 1032, 1036, 1057, 1057, 1272, 1277], "ζ = 1/4*": [27, 27, 31, 70, 70, 95, 119, 119, 154, 154, 200, 210, 210, 249, 323, 323, 328, 453, 455, 455, 458, 458, 575, 577, 644, 644, 657, 657, 1030, 1030, 1033, 1036, 1057, 1057, 1274, 1278], "ζ = 1/2": [44, 44, 49, 60, 60, 85, 120, 120, 154, 154, 201, 209, 209, 249, 323, 323, 328, 454, 455, 455, 458, 458, 576, 578, 644, 644, 657, 657, 1030, 1030, 1033, 1036, 1057, 1057, 1276, 1278]}}, "density_of_states": {"bin_width_cm-1": 100, "percent_of_modes": [12, 18, 11, 7, 13, 6, 11, 0, 0, 0, 14, 3, 6]}, "mean_frequency_cm-1": 494, "mean_frequency_by_element_cm-1": {"Rb": 74, "Cr": 313, "S": 689, "O": 521}, "debye_temperature_of_the_mean_frequency_K": 948, "widest_gap_cm-1": 336, "branch_groups": [{"branches": 22, "range_cm-1": [0, 473], "kinetic_energy_percent": {"O": 64, "Rb": 14, "Cr": 13}}, {"branches": 2, "range_cm-1": [560, 578], "kinetic_energy_percent": {"O": 79, "S": 21}}, {"branches": 4, "range_cm-1": [639, 679], "kinetic_energy_percent": {"O": 71, "S": 25}}, {"branches": 8, "range_cm-1": [1015, 1278], "kinetic_energy_percent": {"O": 69, "S": 31}}], "zero_point_energy_meV_per_atom": 91.9, "vibrational_free_energy_meV_per_atom": {"50 K": 92, "100 K": 90, "200 K": 80, "298 K": 64, "600 K": -15, "1000 K": -172}, "vibrational_entropy_J_per_K_mol_atoms": {"50 K": 1.9, "100 K": 5.6, "200 K": 12.6, "298 K": 18.4, "600 K": 31.7, "1000 K": 43.2}, "isochoric_heat_capacity_J_per_K_mol_atoms": {"50 K": 3.5, "100 K": 7.5, "200 K": 12.8, "298 K": 16.2, "600 K": 21.4, "1000 K": 23.4}, "isochoric_specific_heat_at_298_K_J_per_g_K": 0.59, "mean_on_site_force_constant_N_per_m": {"Rb": 32, "Cr": 368, "S": 1224, "O": 376}, "rms_displacement_along_one_axis_at_298_K_Å": {"Rb": 0.141, "Cr": 0.078, "S": 0.08, "O": 0.109}, "rms_displacement_along_one_axis_at_0_K_Å": {"Rb": 0.054, "Cr": 0.039, "S": 0.041, "O": 0.061}, "rms_displacement_by_axis_at_298_K_Å": {"Rb": {"c": 0.164, "perpendicular to c": 0.128}, "Cr": {"c": 0.092, "perpendicular to c": 0.069}, "S": {"c": 0.09, "perpendicular to c": 0.075}, "O": {"c": 0.121, "perpendicular to c": 0.101}}}, "structure": {"cell": {"a": 4.8, "c": 8.377}, "sites": [["Rb", "1a", 0, 0, 0], ["Cr", "1b", 0, 0, 0.5], ["S", "2d", "1/3", "2/3", 0.3], ["O", "2d", "1/3", "2/3", 0.1268], ["O", "6g", 0.0626, 0.3569, 0.3592]], "relaxed_in": "r²SCAN+U (U = 1 eV on Cr)", "starting_structure": "a calculated one from the Open Quantum Materials Database"}, "ground_state": {"method": "r²SCAN+U", "program": "dft", "energy_above_hull_meV_per_atom": 0, "magnetic_order": "ferromagnetic", "kind_of_order_is_decided_in_this_method": false}, "notes_on_the_results": {"notes": ["The optical frequencies at Γ are without the shift of the longitudinal modes, which takes none above the highest.", "The zone's boundary is listed only where a wave doubles the cell. The softest mode there has 53% of its kinetic energy on O, 25% on S and 23% on Cr, and moves the atoms mostly perpendicular to c.", "The forces are those of its calculated ferromagnetic order at 0 K.", "The remaining notes are on the crystal's structure and ground state.", "The magnetic order is undecided, since the lowest states are too close to rank with confidence."]}, "run_times": {"this_property": ["r²SCAN+U single point (12 atoms, 144 k-points, spin-polarised): 20 s on 4 vCPUs (AMD EPYC).", "r²SCAN+U single point, 59 runs (spin-polarised): from 13 s (12 atoms, 144 k-points) to 38 s (24 atoms, 72 k-points) on 16 vCPUs (AMD EPYC), summing to 24 min.", "PBEsol+U single point, 2 runs (12 atoms, spin-polarised): 8 s (75 k-points) and 15 s (288 k-points) on 4 vCPUs (AMD EPYC).", "PBEsol+U relaxation (12 atoms, 75 k-points, spin-polarised, 6 steps): 15 s on 4 vCPUs (AMD EPYC).", "PBEsol+U single point with band energies, 2 runs (12 atoms, 288 k-points, spin-polarised): 10 s (bands at 62 k-points) and 13 s (bands at 97 k-points) on 16 vCPUs (AMD EPYC).", "PBEsol+U DFPT permittivity and Born charges with their ground state (12 atoms, 150 k-points, further k-points of its own for the field's response, spin-polarised): 24 s on 16 vCPUs (AMD EPYC).", "phonopy, phonon spectrum and thermal properties from given force constants (12 atoms): 6 s on 4 vCPUs (AMD EPYC).", "phonopy, phonon density of states from given force constants (12 atoms): 4 s on 4 vCPUs (AMD EPYC).", "phonopy, phonon dispersion from given force constants (12 atoms): 2 s on 4 vCPUs (AMD EPYC).", "Together these used 6.7 vCPU-hours."]}}